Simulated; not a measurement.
{"formula": "K3SnIrCl8", "space_group": "Pmn2_1", "property": "effective masses", "method": {"name": "r²SCAN+rVV10 without spin–orbit coupling or phonons, as the bare bands' conductivity masses, averaged over each edge's carriers at 300 K", "program": "The DFT code and BoltzTraP2 26.3.1"}, "notes": ["A carrier's mass is the harmonic mean over directions.", "The distance to the next band is the least at one k-point, among the states within 0.1 eV of the edge.", "A density-of-states mass gives the effective density of states at 300 K, and can lie under the conductivity mass where a band isn't parabolic.", "Spin–orbit coupling on its heavy atoms can change the masses markedly.", "Values are capped at 50 mₑ. A heavier mass is only rough, and the interpolation's noise can make it far too light.", "Coordinates of k are in the reciprocal axes of the conventional cell.", "The remaining notes are on the crystal's structure and ground state.", "In our tests on compounds of Rh, Ir, Pd, Pt or Au with oxygen or a halogen, the gap in r²SCAN+rVV10 was typically 30 to 50% narrower than HSE06's, which may itself be too wide.", "With spin–orbit coupling a gap in r²SCAN+rVV10 is usually too narrow, so it needn't be nearer the real one than the gap without."], "caution": "Some of these results are doubtful; see the notes after them.", "structure": {"cell": {"a": 9.325, "b": 9.516, "c": 7.742}, "sites": [["K", "2a", 0, 0.1374, 0], ["K", "4b", 0.2401, 0.6247, 0.0766], ["Sn", "2a", 0, 0.9096, 0.4858], ["Ir", "2a", 0, 0.6919, 0.6665], ["Cl", "2a", 0, 0.1528, 0.5735], ["Cl", "2a", 0, 0.4709, 0.8307], ["Cl", "2a", 0, 0.5635, 0.4018], ["Cl", "2a", 0, 0.8158, 0.9288], ["Cl", "4b", 0.1946, 0.9352, 0.2868], ["Cl", "4b", 0.2539, 0.6889, 0.672]], "relaxed_in": "r²SCAN+rVV10", "starting_structure": "a calculated one from the Materials Project"}, "values": {"electron_mass_mₑ": 2.4, "electron_masses_by_direction_mₑ": {"along a": 1.6, "along b": 2.4, "along c": 4.6}, "electron_density_of_states_mass_mₑ": 2.3, "effective_density_of_conduction_states_at_300_K_per_cm3": 8.8e+19, "conduction_bottom_at": "zone-boundary point k = (0, 0.5, 0)", "distance_to_the_next_conduction_band_eV": 0.08, "hole_mass_mₑ": 45, "hole_masses_by_direction_mₑ": {"along a": 17, "along c": "over 50", "along b": "over 50"}, "hole_density_of_states_mass_mₑ": 20, "effective_density_of_valence_states_at_300_K_per_cm3": 2.2e+21, "valence_top_at": "zone-boundary point k = (0, 0.5, 0)", "distance_to_the_next_valence_band_eV": 0.0}, "ground_state": {"method": "r²SCAN+rVV10", "program": "dft", "energy_above_hull_meV_per_atom": 45, "magnetic_order": "none"}, "notes_on_the_results": {"notes": ["Holes, whose edge lies at the zone-boundary point k = (0, 0.5, 0): 17.3 mₑ along a, 190 along c and 300 along b, with a harmonic mean of 45.3. Their density-of-states mass, with all bands and valleys, is 19.7 mₑ. At the edge's own wavevector, the next band lies 0.02 eV lower. Among the states within 0.1 eV of the edge, that vertical distance falls to zero."], "on_the_method": {"known_error": "We have no test on bands as narrow as its holes', whose masses depend strongly on the functional, and whose real carriers often hop as small polarons."}}, "run_times": {"this_property": ["r²SCAN+rVV10 single point with band energies, 5 runs (26 atoms, 3×3×3 k-mesh): from 27 s (bands at 26 k-points) to 2.4 min (bands at 320 k-points) on 16 vCPUs (AMD EPYC), summing to 6.8 min.", "BoltzTraP2, band interpolation and Boltzmann transport (26 atoms, 8 bands, 210 irreducible k-points): 3 s on 4 vCPUs (AMD EPYC).", "Together these used 1.8 vCPU-hours."]}}